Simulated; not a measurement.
{"formula": "YFe", "space_group": "R-3m", "property": "optical response and colour of a metal", "method": {"name": "r²SCAN+rVV10", "program": "dft", "known_error": "In our tests on 21 metals, its reflectance near 633 nm missed the measured one by 4 percentage points in the median, but by 19 to 28 in copper, TiN and AuAl₂, and in an earlier test by 38 in VN."}, "notes": ["The spectrum is that of independent particles, without local fields or spin–orbit coupling. The free electrons' damping isn't calculated, but taken as 0.1 eV. The transitions between bands are smeared by 0.1 eV, and their lifetimes, which would smooth peaks and dips, are left out.", "A reflectance is a flat surface's at normal incidence, and the colour is that of its mirror reflection in daylight. They and ε are means over polarisations. The film is free-standing and has that mean ε, and the sunlight is AM1.5G. The sphere is far smaller than the wavelength, and a value for a range is a mean over photon energy. The dip is the lowest clear local minimum from 390 to 750 nm, and its place is only rough.", "These are the figures of the magnetic order that is given, and can change much with that order. The plasma energy and colour can be far off if the moments are false. Local fields would change ε most for light polarised perpendicular to its layers.", "The lowest plasmon is taken as the first energy at which ε₁ rises through zero with an ε₂ under 2, or under 5 if that zero is sharp. The strongest peak of energy loss can lie far higher. Over 8 eV ε₁ often grazes zero, so the plasmon can be many eV wide, and another zero could have counted. Its energy hasn't been tested against measurement.", "The remaining notes are on the crystal's structure and ground state.", "r²SCAN puts the magnetic metals Cr, Fe and Co too low in energy beside many of their compounds, so one that has been made can seem unstable, most of all where that element is among its competing phases.", "r²SCAN+rVV10 can give a metal moments that are too large, or that the real one lacks, and can choose the wrong order."], "caution": "The crystal's structure or ground state is in some doubt; see the notes after the results.", "structure": {"cell": {"a": 4.003, "c": 19.921}, "sites": [["Y", "6c", 0, 0, 0.0911], ["Fe", "6c", 0, 0, 0.3249]], "relaxed_in": "r²SCAN+rVV10", "starting_structure": "a calculated one, made by putting other elements into a structure from the Materials Project or the Crystallography Open Database and relaxing it with the learned potential PET-OMat"}, "values": {"unscreened_plasma_energy_of_free_electrons_eV": 3.3, "least_unscreened_plasma_energy_over_polarisations_eV": 2.65, "polarisation_of_plasmon_and_onset": "across c", "lowest_plasmon_eV": 12.65, "interband_onset_eV": null, "reflectance_percent": {"450 nm": 53, "550 nm": 50, "633 nm": 48, "650 nm": 47}, "permittivity_at_633_nm": {"ε1": 5.7, "ε2": 18}, "dip_in_reflectance": {"wavelength_nm": 690, "reflectance_percent": 46}, "interband_ε2": {"0.5 eV": 27, "0.75 eV": 27, "1 eV": 21, "1.25 eV": 23, "1.5 eV": 18, "2 eV": 18, "3 eV": 12, "5 eV": 5.2}, "colour_CIELAB": {"L*": 76, "a*": -1, "b*": -2, "C*": 2}, "sunlight_absorbed_by_an_opaque_piece_percent": 48, "daylight_through_a_10_nm_film_percent": 25, "width_of_hyperbolic_range_eV": 0.0, "absorption_of_a_small_sphere_in_water_um2_per_um3": {"400 to 700 nm": 15, "700 to 1350 nm": 6.4}, "mean_interband_ε2_from_800_to_2500_nm": 23}, "ground_state": {"method": "r²SCAN+rVV10", "program": "dft", "energy_above_hull_meV_per_atom": 170, "magnetic_order": "ferromagnetic"}, "notes_on_the_results": {"notes": ["The free electrons' plasma energy is 3.30 eV (3.6 across c and 2.6 along c). The plasmon is given for light polarised across c, where the crystal conducts best. That polarisation's ε₁ first rises through zero at 0.94 eV, but with an ε₂ of 24 that is too damped to count as a plasmon. The lowest zero that is sharp, or has little loss, is the plasmon at 12.65 eV.", "Up to 8 eV, the mean ε₂ of the transitions between bands has a local peak of 6.6 at 5.4 eV. For light polarised across c, the ε₂ of the transitions between bands is already over 1 at 0.3 eV, the lowest energy that is looked at, so no onset is given. A clear window, in which it stays under 1 just above the plasmon, is looked for only where the plasmon lies under 5 eV.", "At 633 nm, depending on the polarisation, it reflects 50% across c and 44% along c, a contrast of 5 points by the unrounded values.", "Between 0.5 and 5 eV, a small sphere of it in water absorbs with its most prominent peak at 4.84 eV, where its cross-section for each volume is 88 μm² per μm³ and ε is −1.6 + 4.8i. The sphere's plasmon needs ε₁ near −3.5 and a small ε₂.", "From 2.58 eV to 3.34 eV, ε₁ is negative for one polarisation and positive for another, and that is the widest of several such stretches. But to count as hyperbolic it has to be larger in size than ε₂ in both, and no such range is 0.05 eV wide. Within that stretch it comes nearest at 3.00 eV, where ε is −4.5 + 12i across c and 2.3 + 12i along c.", "The remaining notes are on the crystal's structure and ground state.", "Another structure of this formula, one built by analogy in space group Pnma, lies 35 meV per atom below the crystal."]}, "run_times": {"this_property": ["r²SCAN+rVV10 single point with independent-particle optics (4 atoms, 2,704 k-points, 1,352-point k-mesh for the optics, 77 bands, k·p interpolation between the k-points, spin-polarised): 59 s on 16 vCPUs (AMD EPYC)."]}}